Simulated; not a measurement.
{"formula": "ZnGeN2", "space_group": "Pna2_1", "property": "relaxed structure and ground state", "method": {"name": "r²SCAN-L", "program": "VASP 6.6.1", "in_general": "The crystal is relaxed with density functional theory in VASP, a plane-wave PAW code, using r²SCAN-L, a meta-GGA functional that takes the density's Laplacian in place of the orbitals' kinetic energy, with spin. DFT starts from a learned potential's guess (PET-MAD or PET-OMat) where that lies near the starting structure, and from the starting structure too where the guess goes far. A few collinear magnetic orders are tried wherever a moment survives, and the relaxation keeps the starting symmetry unless such an order lowers it. All this is at 0 K, for perfectly ordered crystals, without zero-point energy, spin–orbit coupling, a Hubbard U or long-range dispersion forces. VASP gives the energies, forces and stresses, and our own optimiser moves the atoms and the cell, with the stress corrected for the finite cutoff. With moments it converges badly in VASP at these settings. In our tests on 16 small magnets a tenth of its runs failed, and only four crystals had a result after four or more hours on 16 CPUs. Four elements that it doesn't take here converged in it to energies that seem too low by over 0.1 eV per atom, and a compound could do the same.", "caveats": ["In our tests this functional took one or more elements, which it isn't run on, to energies that seem too low by over 0.1 eV per atom. A compound could do the same."]}, "values": {"volume_Å3_per_atom": 11.47, "density_g_per_cm3": 6.01, "formation_energy_eV_per_atom": -0.268, "band_gap_eV": 1.9, "least_direct_gap_eV": 1.9, "magnetic_order": "none"}, "structure": {"cell": {"a": 5.464, "b": 6.448, "c": 5.21}, "sites": [["Zn", "4a", 0.0838, 0.1246, 0], ["Ge", "4a", 0.0764, 0.6254, 0.0006], ["N", "4a", 0.0661, 0.6103, 0.3593], ["N", "4a", 0.0979, 0.1401, 0.3924]], "relaxed_in": "r²SCAN-L", "starting_structure": "a measured one from the Crystallography Open Database", "before_relaxation": {"space_group": "Pna2_1", "cell": {"a": 5.454, "b": 6.441, "c": 5.194}, "sites": [["Zn", "4a", 0.083, 0.12, 0], ["Ge", "4a", 0.083, 0.625, 0], ["N", "4a", 0.07, 0.615, 0.365], ["N", "4a", 0.095, 0.14, 0.385]]}}, "measured": ["Measured at an unlisted temperature: a = 5.454 Å, b = 6.441 Å and c = 5.194 Å (Wintenberger et al., Materials Research Bulletin 8, 1049, 1973; COD 1528213). The relaxed volume is 0.6% larger. In the measured cell, the relaxed fractional coordinates put every atom within 0.05 Å of its measured place."], "notes_on_the_results": {"notes": ["Relaxed ZnGeN₂: space group Pna2_1, 16 atoms in the primitive cell, 11.47 Å³ per atom, 6.01 g/cm³", "Neighbours: Zn has 4 N (1 at 2.03 and 3 at 2.05 Å) [ZnN₄ tetrahedron, angles 107 to 114°]. Ge has 4 N (1 at 1.86 and 3 at 1.87 Å) [GeN₄ tetrahedron]. N1 has 2 Ge at 1.86 and 1.87 Å and 2 Zn at 2.03 and 2.05 Å. N2 has 2 Ge at 1.87 Å and 2 Zn at 2.05 Å. The shortest Zn–Ge distance is 3.14 Å, Ge–Ge 3.17 Å and Zn–Zn 3.18 Å.", "Formation energy: −0.268 eV per atom, from hcp Zn (space group P6_3/mmc), Ge (space group Fd-3m) and N₂ molecules.", "Magnetism: no moments survive from a start with parallel spins.", "Band gap (r²SCAN-L): 1.90 eV, direct, at Γ."]}, "run_times": {"this_calculation": ["VASP, r²SCAN-L single point (16 atoms, 36 k-points, spin-polarised, light settings): 4.2 min on 4 vCPUs (AMD EPYC).", "VASP, r²SCAN-L single point (16 atoms, 120 k-points): 4.4 min on 16 vCPUs (AMD EPYC).", "The learned potential PET-OMat, finite-difference Hessian to precondition DFT's relaxation (16 atoms): 10 s on 4 vCPUs (Intel Xeon).", "VASP, r²SCAN-L relaxation (16 atoms, 36 k-points, 3 steps): 5.3 min on 16 vCPUs (AMD EPYC).", "VASP, r²SCAN-L single point with band energies (16 atoms, 54 k-points, bands at 97 k-points): 6.6 min on 16 vCPUs (AMD EPYC).", "Together these used 4.6 vCPU-hours."]}}